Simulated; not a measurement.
{"formula": "Ba2VSe5", "space_group": "Cm", "property": "electric field gradients and quadrupole couplings", "method": {"name": "r²SCAN+rVV10", "program": "dft", "known_error": "In our tests on 74 crystals, 83 quadrupole couplings of various elements lay typically 10% from the measured ones, and within 25% four times in five, though small ones can be far off."}, "notes": ["The gradients are for atoms at rest. Vzz is the tensor's principal value of largest size. A coupling is the size of eQVzz/h, for the isotope's tabulated quadrupole moment Q (Stone, IAEA, INDC(NDS)-0833, 2021). A site's number counts its element's sites in the structure's order."], "values": {"sites": {"Ba1": {"Vzz_1e21_V_per_m2": 4.5, "asymmetry": 0.2, "isotope": "137Ba", "quadrupole_coupling_size_MHz": 25.7, "highest_NQR_line_MHz": 12.9}, "Ba2": {"Vzz_1e21_V_per_m2": 3.59, "asymmetry": 0.11, "isotope": "137Ba", "quadrupole_coupling_size_MHz": 20.5, "highest_NQR_line_MHz": 10.3}, "V": {"Vzz_1e21_V_per_m2": 2.4, "asymmetry": 0.34, "Vzz_axis": "towards a neighbouring Se", "isotope": "51V", "quadrupole_coupling_size_MHz": 3.02, "highest_NQR_line_MHz": 0.638}, "Se1": {"Vzz_1e21_V_per_m2": -6.28, "asymmetry": 0.54}, "Se2": {"Vzz_1e21_V_per_m2": 29.2, "asymmetry": 0.41}, "Se3": {"Vzz_1e21_V_per_m2": 7.06, "asymmetry": 0.74}}}, "structure": {"cell": {"a": 11.687, "b": 6.994, "c": 7.445, "beta": 128.43}, "sites": [["Ba", "2a", 0, 0, 0], ["Ba", "2a", 0.4942, 0, 0.5013], ["V", "2a", 0.1887, 0, 0.6472], ["Se", "2a", 0.9485, 0, 0.4134], ["Se", "4b", 0.2535, 0.2032, 0.9767], ["Se", "4b", 0.2518, 0.2519, 0.5159]], "relaxed_in": "r²SCAN+rVV10", "starting_structure": "a calculated one from the Alexandria database"}, "ground_state": {"method": "r²SCAN+rVV10", "program": "dft", "energy_above_hull_meV_per_atom": 105, "magnetic_order": "none"}, "notes_on_the_results": {"notes": ["By Löwdin's projections, V's d orbitals hold 3.76 electrons, and dxy + dx²−y² − (dxz + dyz)/2 − dz² is −0.07, with z along the axis of Vzz. These counts move charge from anions to cations, so they compare only between sites with like neighbours, and to about 0.03 electron. A positive imbalance makes Vzz more positive, but uneven p orbitals, which aren't counted, often outweigh it.", "At Ba1, Ba2, Se1, Se2 and Se3, a coarser mesh of k-points may change the gradient by up to a quarter, or by 0.04 × 10²¹ V/m² where it is small."]}, "run_times": {"this_property": ["r²SCAN+rVV10 single point with electric field gradients, 2 runs (8 atoms): 37 s (810 k-points) and 1.9 min (12×12×12 k-mesh) on 16 vCPUs.", "r²SCAN+rVV10 single point (8 atoms, 392 k-points): 32 s on 16 vCPUs (AMD EPYC).", "Together these used 48 vCPU-minutes."]}}